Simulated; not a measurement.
{"formula": "TiS", "space_group": "Pnma", "property": "electric field gradients and quadrupole couplings", "method": {"name": "r²SCAN", "program": "dft", "known_error": "In our tests on 74 crystals, 83 quadrupole couplings of various elements lay typically 10% from the measured ones, and within 25% four times in five, though small ones can be far off."}, "notes": ["The gradients are for atoms at rest. Vzz is the tensor's principal value of largest size. A coupling is the size of eQVzz/h, for the isotope's tabulated quadrupole moment Q (Stone, IAEA, INDC(NDS)-0833, 2021)."], "caution": "Some of these results are doubtful; see the notes after them.", "structure": {"cell": {"a": 6.22, "b": 3.322, "c": 5.88}, "sites": [["Ti", "4c", 0.0038, 0.25, 0.2047], ["S", "4c", 0.2271, 0.25, 0.5833]], "relaxed_in": "r²SCAN", "starting_structure": "a calculated one from the Open Quantum Materials Database"}, "values": {"sites": {"Ti": {"Vzz_1e21_V_per_m2": -1.23, "asymmetry": 0.36, "Vzz_axis": "at 36° to its shortest bond (to S)", "isotope": "49Ti", "quadrupole_coupling_size_MHz": 7.34, "highest_NQR_line_MHz": 1.55}, "S": {"Vzz_1e21_V_per_m2": 1.51, "asymmetry": 0.07, "isotope": "33S", "quadrupole_coupling_size_MHz": 2.54, "highest_NQR_line_MHz": 1.27}}}, "ground_state": {"method": "r²SCAN", "program": "dft", "energy_above_hull_meV_per_atom": 59, "magnetic_order": "none"}, "notes_on_the_results": {"notes": ["At S, a coarser mesh of k-points may change the gradient by up to a quarter, or by 0.04 × 10²¹ V/m² where it is small.", "The remaining notes are on the crystal's structure and ground state.", "The crystal lies 59 meV per atom above another structure of this formula, one from the Materials Project in space group P-6m2."]}, "run_times": {"this_property": ["r²SCAN single point with electric field gradients, 2 runs (8 atoms): 9 s (1,568 k-points) and 14 s (3,240 k-points) on 16 vCPUs (AMD EPYC)."]}}